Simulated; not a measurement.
{"step": "Al(CH3CH(CH2)CH3)3* → Al(CH3CH(CH2)CH3)2* + CH3CH(CH2)CH3*", "abbreviations": {"CH3CH(CH2)CH3": "isobutyl, C4H9"}, "face": "θ-CuAl₂(001)", "about": "Part of a network of reactions for the thermal atomic layer deposition of CuAl2 on itself. The slab was cut from the crystal at rev-vdW-DF2's lattice (a = 6.044, c = 4.870 Å), and is 7.1 Å thick, with its lowest 55% of atoms held and Al outermost. In rev-vdW-DF2 it had the lowest surface energy of 29 endings of 9 low-index faces that aren't polar, each in its smallest cell, at chemical potentials midway between those of the film's equilibria with its two neighbouring solids. In rev-vdW-DF2's tests of this slab with Cl, CO and an adatom, a finer k-mesh than the energies' moved an energy of adsorption by up to 0.07 eV (5.8%), a wider cell (where the site was the same) by 0.02 eV (1.8%), and more held layers by 0.10 eV (8.0%), where the percentages are of those energies' mean size. The film is taken to be this form of the crystal, though it may grow in another, or be amorphous.", "method": "Plane-wave PAW DFT in our DFT code. rev-vdW-DF2 made the structures and vibrations, from starts that learned potentials proposed, and r²SCAN+rVV10, optB88-vdW and RPBE are single points on those structures. optB88-vdW is close kin to rev-vdW-DF2, so their agreement shows little, and RPBE has no dispersion, so it binds large fragments too weakly. A star marks what is adsorbed. Each fragment is alone in its cell on a clean face, where a film that grows is crowded and rough. Energies are electronic, with no zero-point energy unless they say so. The slab is Al80Cu30, with its lowest 60 atoms held, in a cell of 1.83 nm² by 25 Å, with a dipole correction. Its k-mesh is 2×2 shifted for structures and 3×3 for energies, which are extrapolated from a Gaussian smearing of 0.2 eV. Each energy had a search for lower electronic states. rev-vdW-DF2's also tested for a magnet, and the other methods have spin only where it found one. Wavenumbers are with the slab held still, so by the reduced mass the stretch of a bond to one of its atoms is too low, by up to about half where that atom is much the lighter. Reactants and products are each at their lowest found, and apart, from runs that aren't among those timed here. For a metal complex that any cycle doses, a whole silane, H2, O2, O3 and N2O, that is only among the forms in which it lands from the gas. Free molecules and solids were relaxed in rev-vdW-DF2 too, in cells and meshes of their own, and each method has one cutoff for them and the slab. Atoms count as bonded within 1.22 times the sum of their covalent radii plus 0.1 Å, and hollows of different stacking aren't told apart.", "search": "The learned potential PET-MAD began 18 scans and 40 guesses with the bonds half made, and refined the lowest, which it also tried at 24 other places. Another learned potential climbed from 32 copies of the lowest tops. A second search began from a low pose of Al(CH3CH(CH2)CH3)3* that DFT had relaxed, and DFT also tried pulling that apart. DFT tried 2 of the lowest paths, and a lower one may exist. Moves between sites and conformers are taken to be faster than the step. One calculator jumped between all these structures, which is the likely cause of any warning on its trajectory's energy.", "known_errors": ["Against 15 barriers of small molecules on Ru, Rh, Ir and NiAl, derived from measurements (three are those of functionals that match molecular beams, one of them RPBE), the mean absolute error was 0.41 eV (46% of the mean size) in rev-vdW-DF2, 0.50 (55%) in r²SCAN+rVV10, 0.35 (39%) in optB88-vdW and 0.16 (18%) in RPBE. On average rev-vdW-DF2 put the 7 from the gas 0.56 eV (77%) too low, the 5 splittings on the surface 0.29 eV (31%) too low and the 3 recombinations 0.28 eV (22%) too high. In rev-vdW-DF2, 29 differences between them of over 0.2 eV (0.87 on average) were 58% off, and 86% had the right sign. So rev-vdW-DF2 missed our pass mark (0.2 eV and 25%, with differences under 50% off and 85% right in sign). RPBE met it. Trends between faces are barely tested. No measured case had a halogen, a precursor or a large ligand, or was on Mo or a silicide.", "In all 26 whole reactions that were checked against tabulated enthalpies (of metal halides, carbonyls and RuO₄), all four methods put the way from the gaseous precursor to the film too far uphill, by a mean 1.6 to 1.9 eV a molecule (47% to 57% of the mean size). Their spread doesn't show this error, and how it's shared among the steps is unknown.", "A random 162 steps were searched again on PET-MAD alone, about three times as hard and from another seed. In rev-vdW-DF2 its top was over 0.1 eV lower (about 14% of a typical barrier) in 24, and that much higher in 11. Only 10 of the lower ones were converged saddles that lead to the products, and those were at most 0.5 eV lower.", "As a test of the program alone, VASP made r²SCAN+rVV10 single points on the same structures for 1099 steps of smaller fragments without spin. Its barriers differed from our DFT code's by a mean 0.004 eV (0.6% of their mean size), and by at most 0.03."], "outcome": "On the lowest proposed path DFT found no saddle, and its start relaxed straight to the products. The top is no stationary point: DFT relaxed it with its reacting coordinates held where PET-MAD's path was highest, and with springs on any other bond within the adsorbate that was about to part. Its distances from the slab were held too, as a first relaxation slid away from that point or was otherwise unsound.", "top_above_the_reactants_eV": {"r²SCAN+rVV10": 0.19, "optB88-vdW": 0.32, "RPBE": 0.48}, "top_above_the_free_molecule_eV": {"r²SCAN+rVV10": -1.19, "optB88-vdW": -1.13, "RPBE": 0.78, "signs": "differ, but only by RPBE's"}, "reaction_energy_eV": {"rev-vdW-DF2": -0.23, "r²SCAN+rVV10": -0.08, "optB88-vdW": -0.27, "RPBE": -0.52, "range": "0.44 eV, 160% of their mean size (0.19 eV without RPBE)", "signs": "agree"}, "rates": {"about": "By transition-state theory, at kT/h over the highest in free energy of the top and the two sides, with no tunnelling, diffusion or count of equivalent paths. Where two fragments meet, a constant is per site, and is to be multiplied by both coverages. The adsorbate's atoms vibrate harmonically on a rigid slab, with imaginary modes and those under 50 cm⁻¹ raised to that, which understates the entropy of what is loosely bound.", "°C": [200, 300, 400], "forward": {"rev-vdW-DF2_zero_point_change_to_the_top_eV": -0.02, "rev-vdW-DF2_prefactor_over_the_top_at_300_°C_per_s": "8.0e+11", "log10_rate_constant_per_s": {"rev-vdW-DF2": [9.6, 10.0, 10.3], "r²SCAN+rVV10": [10.0, 10.4, 10.6], "optB88-vdW": [8.6, 9.2, 9.6], "RPBE": [7.0, 7.9, 8.5], "range": [3.0, 2.5, 2.1], "range_without_RPBE": [1.4, 1.2, 1.0]}}, "backward": {"rev-vdW-DF2_zero_point_change_to_the_top_eV": 0.01, "rev-vdW-DF2_prefactor_over_the_top_at_300_°C_per_s": "1.3e+11", "log10_rate_constant_per_s": {"rev-vdW-DF2": [6.0, 6.9, 7.5], "r²SCAN+rVV10": [8.1, 8.7, 9.0], "optB88-vdW": [4.7, 5.8, 6.6], "RPBE": [0.4, 2.3, 3.6], "range": [7.7, 6.4, 5.4], "range_without_RPBE": [3.4, 2.9, 2.4]}}, "from_the_gas": {"about": "Of an ideal gas that is trapped at every collision, and then either leaves or takes this step, on 15 sites a nm².", "collisions_per_site_and_s_at_10_Pa": [5700.0, 5200.0, 4800.0], "log10_chance_per_collision": {"rev-vdW-DF2": [0.0, 0.0, 0.0], "r²SCAN+rVV10": [0.0, 0.0, 0.0], "optB88-vdW": [0.0, 0.0, 0.0], "RPBE": [-15.5, -13.9, -12.7], "range": [15.5, 13.9, 12.7], "range_without_RPBE": [0.0, 0.0, 0.0]}}}, "in_rev-vdW-DF2": {"apart": {"Al(CH3CH(CH2)CH3)3*": "Al to 2 Al; C to 1 Al", "Al(CH3CH(CH2)CH3)2*": "Al to 2 Al", "CH3CH(CH2)CH3*": "C to 1 Al"}, "along_the_path": {"top": {"eV_against_the_top_on_the_structures_mesh": 0.0, "parting_Al1–C15_Å": 2.67, "bonded": "Al to 4 Al and 1 Cu; C to 1 Al (×2)"}, "after": {"eV_against_the_top_on_the_structures_mesh": -0.18, "parting_Al1–C15_Å": 3.32, "bonded": "Al to 2 Al and 1 Cu; C to 1 Al"}}, "at_the_top": {"bonds_to_the_slab_Å": {"Al1–Cu(s)": [2.45], "Al1–Al(s)": [2.66, 2.81, 2.83, 3.05], "C2–Al(s)": [2.18], "C15–Al(s)": [2.05]}, "own_bonds_Å": {"Al1–C2": 2.2, "C2–C5": 1.55, "C5–C7": 1.53, "C5–C11": 1.53, "C15–C18": 1.55, "C18–C20": 1.53, "C18–C24": 1.53, "Al1–C28": 2.01, "C28–C31": 1.54, "C31–C33": 1.53, "C31–C37": 1.53}, "bader_charge_e": -0.59, "bader_charges_e": {"Al1": 1.83, "C2": -0.9, "C5": 0.08, "C7": 0.02, "C11": 0.02, "C15": -0.7, "C18": 0.08, "C20": 0.02, "C24": 0.03, "C28": -0.66, "C31": 0.08, "C33": 0.01, "C37": 0.02}, "work_function_eV": {"clean": 4.06, "with_it": 3.7}, "d_band_centre_of_the_bonded_atoms_when_clean_eV": -3.81, "largest_move_of_a_slab_atom_Å": 0.39, "wavenumbers_cm-1": "33i 37 45 50 55 66 71 78 83 92 111 117 148 159 166 199 204 209 227 240 243 245 252 272 303 309 349 365 368 384 395 402 414 474 528 532 582 614 640 794 802 805 884 892 892 922 925 929 936 937 940 990 994 1007 1039 1048 1056 1136 1141 1143 1151 1157 1161 1167 1185 1198 1272 1281 1286 1288 1293 1298 1341 1343 1343 1354 1357 1361 1366 1368 1378 1416 1425 1428 1430 1431 1435 1441 1444 1446 1447 1448 1453 2764 2806 2825 2881 2888 2889 2894 2904 2909 2910 2921 2924 2926 2928 2937 2957 2968 2970 2984 2987 2989 2991 2993 2994 2996 2997 3008", "structure_Å": "Al1 0.00 0.00 1.63; C2 -0.94 -1.84 2.36; H3 -0.77 -2.86 1.94; H4 -0.02 -1.78 2.98; C5 -2.16 -1.91 3.33; H6 -2.98 -1.28 2.94; C7 -1.80 -1.43 4.73; H8 -2.68 -1.46 5.40; H9 -1.02 -2.07 5.17; H10 -1.42 -0.40 4.74; C11 -2.70 -3.34 3.40; H12 -3.59 -3.40 4.05; H13 -3.00 -3.72 2.41; H14 -1.94 -4.03 3.80; C15 -2.18 1.34 2.37; H16 -3.08 0.70 2.38; H17 -1.50 0.84 3.08; C18 -2.54 2.70 3.03; H19 -3.09 3.32 2.29; C20 -1.30 3.47 3.46; H21 -1.57 4.47 3.85; H22 -0.76 2.93 4.25; H23 -0.60 3.62 2.62; C24 -3.49 2.49 4.22; H25 -4.41 1.98 3.90; H26 -3.00 1.87 4.99; H27 -3.77 3.45 4.68; C28 1.15 0.71 3.12; H29 0.59 0.59 4.07; H30 1.21 1.81 2.97; C31 2.57 0.15 3.31; H32 3.09 0.19 2.33; C33 2.58 -1.31 3.76; H34 2.12 -1.97 3.01; H35 3.60 -1.67 3.92; H36 2.03 -1.43 4.71; C37 3.39 1.02 4.27; H38 4.42 0.64 4.37; H39 3.44 2.06 3.92; H40 2.93 1.03 5.28; Cu(s) -0.08 0.21 -0.80; Al(s) -1.93 1.59 0.35; Al(s) 1.45 2.08 -0.06; Al(s) -1.52 -1.70 0.27; Al(s) 1.78 -1.43 -0.03"}}, "notes": ["Whatever has over nine atoms other than H is in a wider cell than the rest. Each energy is taken against its own cell's clean slab.", "Another path has a saddle in rev-vdW-DF2, at +0.12 eV from this top.", "In RPBE the reactant lies above the free molecule at this structure, so that method's rates here mean little."], "run_times": ["a search for a fragment's poses with the learned potential PET-MAD (150 atoms): 2,524 s on 16 vCPUs (AMD EPYC).", "a search for a step's saddles with the learned potential PET-MAD, 2 runs (150 atoms): 1,420 to 2,842 s each on 16 vCPUs (AMD EPYC, Intel Xeon).", "rev-vdW-DF2 search for a saddle and its ends in our DFT code, with the learned potential PET-MAD choosing the steps, 5 runs (150 atoms): 193 to 4,410 s each on 16 vCPUs (AMD EPYC, Intel Xeon).", "rev-vdW-DF2 relaxation of a slab in our DFT code (110 atoms): 31 s on 16 vCPUs (AMD EPYC).", "rev-vdW-DF2 single point on a slab in our DFT code, with a search for lower electronic states, 3 runs (110 to 150 atoms): 31 to 440 s each on 16 vCPUs (AMD EPYC, Intel Xeon).", "r²SCAN+rVV10 single point on a slab in our DFT code, with a search for lower electronic states, 2 runs (110 to 150 atoms): 165 to 338 s each on 16 vCPUs (AMD EPYC).", "optB88-vdW single point on a slab in our DFT code, with a search for lower electronic states, 2 runs (110 to 150 atoms): 66 to 142 s each on 16 vCPUs (AMD EPYC).", "RPBE single point on a slab in our DFT code, with a search for lower electronic states, 2 runs (110 to 150 atoms): 41 to 152 s each on 16 vCPUs (AMD EPYC, Intel Xeon).", "searches for saddles and their ends with a learned potential, and not DFT (150 atoms): 17 s on one shared H100.", "rev-vdW-DF2 relaxation of a held top in our DFT code, with the learned potential PET-MAD choosing the steps (150 atoms): 122 s on 16 vCPUs (AMD EPYC).", "rev-vdW-DF2 force constants of an adsorbate by finite differences in our DFT code, 7 runs (150 atoms): 699 to 1,221 s each on 16 vCPUs (AMD EPYC, Intel Xeon)."]}